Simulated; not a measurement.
{"formula": "NiNb2O6", "space_group": "P321", "property": "dielectric response", "method": {"name": "r²SCAN+U (U = 2.4 eV on Ni) finite displacements for the vibrations and the Born charges, by forces and Berry phases, and HSE06 perturbation theory for the electronic permittivity, at 0 K, in its magnetic order and averaged over that order's domains", "program": "dft", "known_error": "In our tests of this method on magnetic insulators in which HSE06 gave a value, most of them with a U, the electronic permittivity was typically 5% from the measured one (12 crystals, whose mean errors reached 10%), and the static one typically 7% (15, many measured at room temperature, whose mean errors reached 21%)."}, "notes": ["Perturbation theory here doesn't take r²SCAN with spin, so the electronic permittivity is HSE06's, on the same structure.", "The indices and the reflectance, at normal incidence, hold well below the gap and above the vibrations, and the polarisability is by Clausius and Mossotti's relation. A single permittivity is a mean over directions, and the single index and the reflectance follow from the mean electronic permittivity. The principal indices are listed lowest first, and the birefringence is their spread.", "Tensors have x along a and y in the plane of a and b, and a Born tensor is that of the atom at its site's listed position, with a row for each direction of the field. An element's sites are numbered in the structure's order.", "The listed frequencies are harmonic, at Γ and transverse, with each degenerate set given once. Stability away from Γ wasn't calculated.", "The remaining notes are on the crystal's structure and ground state.", "In our tests on oxides of divalent Mn or Ni, the gap in r²SCAN with a U was mostly too narrow, by up to 1.8 eV.", "r²SCAN+U can choose the wrong magnetic order, or give one to a crystal that really has none."], "caution": "Some of these results are doubtful; see the notes after them.", "values": {"static_permittivity": null, "electronic_permittivity": 5.4, "ionic_permittivity": null, "refractive_index": 2.32, "principal_refractive_indices": [2.272, 2.272, 2.427], "birefringence": 0.155, "reflectance_below_the_gap": 0.159, "electronic_polarisability_Å3_per_formula_unit": 14.1, "static_permittivity_tensor": null, "electronic_permittivity_tensor": [[5.16, 0, 0], [0, 5.16, 0], [0, 0, 5.89]], "born_charges_e": [{"site": "Ni1", "mean": 2.19, "tensor": [[2.13, 0, 0], [0, 2.13, 0], [0, 0, 2.3]]}, {"site": "Ni2", "mean": 2.21, "tensor": [[2.3, 0.12, 0], [-0.12, 2.3, 0], [0, 0, 2.03]]}, {"site": "Nb1", "mean": 7.21, "tensor": [[6.49, 0, 0], [0, 6.66, 0.03], [0, -0.53, 8.47]]}, {"site": "Nb2", "mean": 7.23, "tensor": [[6.25, 0, 0], [0, 7.41, 0.63], [0, -0.39, 8.04]]}, {"site": "O1", "mean": -2.74, "tensor": [[-2.52, 0.64, 1.54], [0.66, -2.58, -1.09], [1.54, -1.45, -3.11]]}, {"site": "O2", "mean": -2.67, "tensor": [[-2.07, -0.68, 1.12], [-0.64, -2.78, 1.21], [1.25, 1.67, -3.15]]}, {"site": "O3", "mean": -2.92, "tensor": [[-2.18, -0.53, -0.86], [-0.46, -3.51, -1.73], [-1.03, -1.96, -3.05]]}], "infrared_active_frequencies_cm-1": [13, 135, 141, 142, 177, 180, 187, 220, 224, 237, 243, 248, 251, 269, 271, 272, 294, 297, 306, 329, 339, 368, 375, 383, 398, 404, 417, 418, 429, 441, 454, 498, 504, 564, 595, 631, 640, 725, 815, 830], "permittivity_that_each_adds": null, "other_optical_frequencies_cm-1": [134, 176, 260, 293, 354, 393, 439, 461, 480, 625, 691, 867], "highest_polar_longitudinal_frequency_cm-1": 870}, "measured": ["Measured on NiNb2O6 (columbite, orthorhombic, Pbcn): highest zone-centre phonon 882 cm⁻¹ (powder, 300 K, micro-Raman)."], "structure": {"cell": {"a": 8.652, "c": 4.584}, "sites": [["Ni", "1a", 0, 0, 0], ["Ni", "2d", "1/3", "2/3", 0.4912], ["Nb", "3e", 0.6305, 0, 0], ["Nb", "3f", 0.2961, 0, 0.5], ["O", "6g", 0.1043, 0.5441, 0.7381], ["O", "6g", 0.1089, 0.881, 0.7632], ["O", "6g", 0.2115, 0.7794, 0.2563]], "relaxed_in": "r²SCAN+U (U = 2.4 eV on Ni)", "starting_structure": "a calculated one from the Alexandria database"}, "ground_state": {"method": "r²SCAN+U", "program": "dft", "energy_above_hull_meV_per_atom": 17, "magnetic_order": "antiferromagnetic"}, "notes_on_the_results": {"notes": ["The static permittivity is too unsure to count as a result. A polar vibration, at 13 cm⁻¹, is too near zero to tell whether the crystal would distort, since for such a vibration a real frequency under 23 cm⁻¹ can't be told from an imaginary one. As calculated, the static permittivity would be 25.5 in the plane of a and b and 2100 along c, with a mean of 717. The polar vibrations' mean frequency, weighted by what each adds and taken over inverse squares, is only roughly 13 cm⁻¹.", "The lowest optical vibration's kinetic energy is 89% Nb, and the highest one's 97% O.", "For comparison, the crystal was relaxed again and calculated wholly in PBEsol, with a U of 6.2 eV on Ni. Its volume there is 0.6% smaller. Its gap on the k-mesh is then 2.73 eV. That gives a mean electronic permittivity of 6.43 and no firm static one, with the lowest vibration at 37 cm⁻¹. That relaxation, and any run in PBEsol with phonons or Berry phases, count in this record's times, but not in its values.", "The remaining notes are on the crystal's structure and ground state.", "The crystal lies 17 meV per atom above another structure of this formula, a measured one (COD 2002316) in space group Pbcn."]}, "run_times": {"this_property": ["r²SCAN+U finite-difference Γ-point phonons with their ground state (54 atoms, 18 k-points, spin-polarised): 45 min on 16 vCPUs (AMD EPYC).", "r²SCAN+U single point with Berry-phase polarisation, 55 runs (54 atoms, 3×3×3 k-mesh, spin-polarised): 35 s to 2.5 min each on 16 vCPUs, summing to 55 min.", "HSE06 single point (54 atoms, 9 k-points, spin-polarised): 1.9 min on 16 vCPUs (AMD EPYC).", "HSE06 DFPT permittivity and Born charges with their ground state (54 atoms, 9 k-points, further k-points of its own for the field's response, spin-polarised): 18 min on 32 vCPUs (Intel Xeon).", "PBEsol+U single point, 2 runs (54 atoms, spin-polarised): 19 s (18 k-points) and 50 s (81 k-points) on 16 vCPUs (AMD EPYC).", "PBEsol+U relaxation (54 atoms, 18 k-points, spin-polarised, 6 steps): 38 s on 16 vCPUs (AMD EPYC).", "PBEsol+U single point with band energies, 2 runs (54 atoms, 81 k-points, spin-polarised): 1.9 min (bands at 52 k-points) and 2.1 min (bands at 46 k-points) on 16 vCPUs (AMD EPYC).", "PBEsol+U DFPT Γ-point phonons, permittivity and Born charges with their ground state (54 atoms, 36 k-points, further k-points of its own for the field's response, spin-polarised): 27 min on 16 vCPUs (AMD EPYC).", "Together these used 45 vCPU-hours."]}}